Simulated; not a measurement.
{"formula": "Sr2NiPd2", "space_group": "Immm", "property": "electric field gradients and quadrupole couplings", "method": {"name": "r²SCAN", "program": "our DFT code", "known_error": "In our tests on 74 crystals, none a known magnet or with a U, 83 quadrupole couplings lay typically 10% from the measured ones, but small ones can be far off, and in four salts with nearly degenerate d orbitals Fe's Mössbauer splittings were mostly 1.6 to 3 times too large."}, "notes": ["The gradients are for atoms at rest. Vzz is the tensor's principal value of largest size. A coupling is the size of eQVzz/h, for the isotope's tabulated quadrupole moment Q (Stone, IAEA, INDC(NDS)-0833, 2021).", "The gradient at Pd is what is left of large parts that cancel. In our repeats of gradients over 0.3 × 10²¹ V/m² that passed our other checks, our DFT code's and VASP's sizes differed by over a quarter at 3 of 36 sites of Pd and 12 of 55 of Pt.", "The gradient at Ni is less sure than the known error says. In our repeats of gradients over 0.3 × 10²¹ V/m² that passed our other checks, our DFT code's and VASP's sizes differed by over a quarter at 17 of 48 sites of Ni and 12 of 44 of Ir, against 4% of all others.", "The gradients are those of the magnetic state, whose order, uneven filling of the orbitals or slight distortion can give a site a gradient or an asymmetry that the structure's symmetry forbids. Where it makes a site's atoms differ, the largest is given. An NQR line leaves out the hyperfine field of that order, which would split it."], "caution": "Some of these results are doubtful; see the notes after them.", "structure": {"cell": {"a": 4.361, "b": 5.606, "c": 9.204}, "sites": [["Sr", "4i", 0, 0, 0.3048], ["Ni", "2b", 0, 0.5, 0.5], ["Pd", "4g", 0, 0.2437, 0]], "relaxed_in": "r²SCAN", "starting_structure": "a calculated one from the Alexandria database"}, "values": {"sites": {"Sr": {"Vzz_1e21_V_per_m2": -5.11, "asymmetry": 0.76, "isotope": "87Sr", "quadrupole_coupling_size_MHz": 37.7, "highest_NQR_line_MHz": 5.98}, "Ni": {"Vzz_1e21_V_per_m2": -1.14, "asymmetry": 0.43, "Vzz_axis": "along b", "isotope": "61Ni", "quadrupole_coupling_size_MHz": 4.47, "highest_NQR_line_MHz": 2.31}, "Pd": {"Vzz_1e21_V_per_m2": -9.72, "asymmetry": 1.0, "isotope": "105Pd", "quadrupole_coupling_size_MHz": 155, "highest_NQR_line_MHz": 41.1}}}, "ground_state": {"method": "r²SCAN", "program": "our DFT code", "energy_above_hull_meV_per_atom": 87, "magnetic_order": "antiferromagnetic", "kind_of_order_is_decided_in_this_method": false}, "notes_on_the_results": {"notes": ["By Löwdin's projections, Ni's d orbitals hold 8.91 electrons, and dxy + dx²−y² − (dxz + dyz)/2 − dz² is −0.03, with z along the axis of Vzz. These counts move charge from anions to cations, so they compare only between sites with like neighbours, and to about 0.03 electron. A positive imbalance makes Vzz more positive, but uneven p orbitals, which aren't counted, often outweigh it.", "At Sr and Pd, a coarser mesh of k-points may change the gradient by up to a quarter, or by 0.04 × 10²¹ V/m² where it is small.", "Where the asymmetry is near 1, Vzz's sign and axis say little.", "The remaining notes are on the crystal's structure and ground state.", "The magnetic order is undecided, since the lowest states are too close to rank with confidence. Only some starts reach its moments, and DFT often gives such a metal moments that the real one lacks, so this one's may not be real."]}, "run_times": {"this_property": ["Our DFT code, r²SCAN single point with electric field gradients, 2 runs (10 atoms, spin-polarised): 3.0 min (960 k-points) and 4.8 min (1,920 k-points) on 16 vCPUs (AMD EPYC).", "Our DFT code, r²SCAN single point (10 atoms, 480 k-points, spin-polarised): 72 s on 16 vCPUs (AMD EPYC).", "Together these used 2.4 vCPU-hours."]}}